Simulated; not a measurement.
{"fragment": "CH3CCHC", "formula": "C4H4", "face": "Co(0001)", "about": "Part of a network of reactions for the thermal atomic layer deposition of Co on itself. The slab was cut from the crystal at rev-vdW-DF2's lattice (a = 2.478, c = 4.003 Å), and is 6.0 Å thick, with its lowest 50% of atoms held. It's a magnet in rev-vdW-DF2, with up to 1.7 μB on an atom, and the learned potentials that proposed its structures take no spin. In rev-vdW-DF2's tests of this slab with Cl, CO and an adatom, a finer k-mesh than the energies' moved an energy of adsorption by up to 0.02 eV (1.2%), a wider cell (where the site was the same) by 0.01 eV (0.7%), and more held layers by 0.02 eV (0.9%), where the percentages are of those energies' mean size. r²SCAN+rVV10 makes the clean slab a stronger magnet than rev-vdW-DF2 does (1.80 μB an atom against 1.67), and can stand apart on it: counted from CH₄ and H₂, it puts a C atom 0.67 eV higher, against at most 0.13 on the pure metals without spin.", "method": "Plane-wave PAW DFT. rev-vdW-DF2 made the structures and vibrations, from starts that learned potentials proposed, and r²SCAN+rVV10, optB88-vdW and RPBE are single points on those structures. optB88-vdW is close kin to rev-vdW-DF2, so their agreement shows little, and RPBE has no dispersion, so it binds large fragments too weakly. A star marks what is adsorbed. Each fragment is alone in its cell on a clean face, where a film that grows is crowded and rough. Energies are electronic, with no zero-point energy unless they say so. The slab is Co64, with its lowest 32 atoms held, in a cell of 0.85 nm² by 22.5 Å, with a dipole correction. Its k-mesh is 2×2 shifted for structures and 3×3 shifted for energies, which are extrapolated from a Gaussian smearing of 0.2 eV. Each energy had a search for lower electronic states. rev-vdW-DF2's also tested for a magnet, and the other methods have spin only where it found one. Free molecules and solids were relaxed in rev-vdW-DF2 too, in cells and meshes of their own, and each method has one cutoff for them and the slab. Atoms count as bonded within 1.22 times the sum of their covalent radii plus 0.1 Å, and hollows of different stacking aren't told apart. Wavenumbers are with the slab held still, so by the reduced mass the stretch of a bond to one of its atoms is too low, by up to about half where that atom is much the lighter.", "search": "The learned potential PET-MAD relaxed 112 starts, which were made by docking it at random sites. It then tried 64 changes to the lowest. Another learned potential relaxed 144 more starts. DFT relaxed 5 of the proposed structures.", "known_errors": ["Against 9 binding energies of H, O and small molecules on Ru, Rh and Ir, derived from measurements, the mean absolute error was 0.33 eV (29% of the mean size) in rev-vdW-DF2, 0.49 (43%) in r²SCAN+rVV10, 0.33 (29%) in optB88-vdW and 0.29 (25%) in RPBE. In rev-vdW-DF2, all of them were too strong. RPBE's error is mostly that of NH₃ and two alkanes, which it binds too weakly or not at all. In rev-vdW-DF2, 7 differences between them of over 0.2 eV (0.61 on average) were 25% off, and 100% had the right sign. So rev-vdW-DF2 missed our pass mark (0.2 eV and 25%, with differences under 50% off and 85% right in sign). Trends between faces are barely tested. No measured case had a halogen, a precursor or a large ligand, or was on Mo or a compound.", "A random 75 early fragments were searched again, about three times as hard and from another seed. In rev-vdW-DF2 that found a state over 0.1 eV lower (3% of a mean formation energy) in 6 of them, by at most 0.8 eV. The larger ones among them had had about 50 to 65 starts on PET-MAD, where later ones have 112."], "first_starts_that_became_something_else_on_PET-MAD": {"CH3C(C)CH*": 3, "CH3CCC* + H*": 1}, "formation_energy_eV": {"reaction": "4 CH4(g) → CH3CCHC* + 6 H2(g)", "rev-vdW-DF2": 4.0, "r²SCAN+rVV10": 4.82, "optB88-vdW": 4.08, "RPBE": 5.62, "range": "1.62 eV, 35% of their mean size (0.82 eV without RPBE)", "signs": "agree"}, "in_rev-vdW-DF2": {"bonded": "C to 3 Co (×2); C to 1 Co", "bonds_to_the_slab_Å": {"C1–Co(s)": [1.83, 1.85, 1.94], "C2–Co(s)": [2.1], "C4–Co(s)": [1.96, 2.12, 2.35]}, "own_bonds_Å": {"C1–C2": 1.42, "C2–H3": 1.1, "C2–C4": 1.43, "C4–C5": 1.52, "C5–H6": 1.1, "C5–H7": 1.1, "C5–H8": 1.12}, "bader_charge_e": -0.83, "bader_charges_e": {"C1": -0.53, "C2": -0.07, "H3": 0.05, "C4": -0.33, "C5": -0.01, "H6": 0.04, "H7": 0.02, "H8": -0.0}, "work_function_eV": {"clean": 5.21, "with_it": 4.55}, "d_band_centre_of_the_bonded_atoms_when_clean_eV": -1.39, "moment_of_the_cell_μB": {"clean": 106.89, "with_it": 104.0}, "largest_move_of_a_slab_atom_Å": 0.11, "wavenumbers_cm-1": "96 162 194 237 264 342 400 443 502 595 826 907 963 1040 1144 1208 1305 1344 1374 1411 2756 2928 2971 2985", "poses_and_their_eV_above_it_on_the_structures_mesh": [["C to 3 Co (×2); C to 1 Co", 0.0], ["C to 3 Co (×2); C to 1 Co", 0.14], ["C to 3 Co (×3)", 0.24]], "structure_Å": "C1 0.00 0.00 1.16; C2 -0.75 -0.80 2.06; H3 -1.22 -0.37 2.96; C4 -1.05 -2.13 1.64; C5 -1.91 -2.94 2.59; H6 -1.28 -3.71 3.08; H7 -2.38 -2.30 3.35; H8 -2.72 -3.52 2.09; Co(s) -1.42 -0.74 0.07; Co(s) 1.22 -0.76 -0.01; Co(s) -0.08 1.46 0.06; Co(s) -0.09 -2.89 0.11; Co(s) -2.59 -2.90 0.04"}, "run_times": ["a search for a fragment's poses with the learned potential PET-MAD (72 atoms): 541 s on 16 vCPUs (Intel Xeon).", "relaxations with a learned potential, and not DFT (72 atoms): 10 s on one shared H100.", "rev-vdW-DF2 relaxation of a slab, 6 runs (64 to 72 atoms): 82 to 267 s each on 16 vCPUs (AMD EPYC, Intel Xeon).", "rev-vdW-DF2 single point on a slab, with a search for lower electronic states, 3 runs (64 to 72 atoms): 138 to 294 s each on 16 vCPUs (Intel Xeon).", "r²SCAN+rVV10 single point on a slab, with a search for lower electronic states, 2 runs (64 to 72 atoms): 241 to 943 s each on 16 vCPUs (AMD EPYC, Intel Xeon).", "optB88-vdW single point on a slab, with a search for lower electronic states, 2 runs (64 to 72 atoms): 208 to 277 s each on 16 vCPUs (AMD EPYC, Intel Xeon).", "RPBE single point on a slab, with a search for lower electronic states, 2 runs (64 to 72 atoms): 124 to 147 s each on 16 vCPUs (AMD EPYC).", "rev-vdW-DF2 force constants of an adsorbate by finite differences in the DFT code, 2 runs (72 atoms): 482 to 1,030 s each on 16 vCPUs (AMD EPYC, Intel Xeon)."]}